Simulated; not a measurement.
{"formula": "Cr2GeVTe6", "space_group": "R3", "property": "band gap", "method": {"name": "HSE06, without phonons or spin–orbit coupling", "program": "dft", "known_error": "In our tests HSE06 left no gap in two magnets that are measured to have one of about 1 eV or more."}, "notes": ["The calculation keeps the crystal's symmetry, so it could miss a gap that needs orbitals or charges to order, or atoms to pair.", "The remaining notes are on the crystal's structure and ground state.", "r²SCAN+rVV10 can give a metal moments that are too large, or that the real one lacks, and can choose the wrong order."], "structure": {"cell": {"a": 7.007, "c": 18.335}, "sites": [["Cr", "3a", 0, 0, 0], ["Cr", "3a", 0, 0, 0.4986], ["Ge", "3a", 0, 0, 0.1895], ["V", "3a", 0, 0, 0.6845], ["Te", "9b", 0.0042, 0.6829, 0.0903], ["Te", "9b", 0.017, 0.367, 0.2601]], "relaxed_in": "r²SCAN+rVV10", "starting_structure": "a calculated one from the Alexandria database"}, "values": {"band_gap_eV": 0.0}, "ground_state": {"method": "r²SCAN+rVV10", "program": "dft", "energy_above_hull_meV_per_atom": 109, "band_gap_eV": 0.0, "band_gap_with_spin_orbit_eV": 0.0, "magnetic_order": "ferromagnetic"}, "notes_on_the_results": {"notes": ["It isn't counted as a half-metal in HSE06: the majority spin has a gap of 0.08 eV, but the Fermi level lies at or beyond its upper edge."]}, "run_times": {"this_property": ["HSE06 single point with band energies, 2 runs (10 atoms, 4×4×4 k-mesh, bands at 7 k-points, spin-polarised): 2.0 to 2.2 min each on 16 vCPUs (AMD EPYC).", "PBEsol+U single point, 6 runs (10 atoms, 2×2×2 k-mesh, spin-polarised): 7 to 13 s each on 4 vCPUs (AMD EPYC), summing to 66 s.", "PBEsol+U search for the lowest filling of the orbitals (10 atoms, 2×2×2 k-mesh, spin-polarised, light settings): 12 s on 4 vCPUs (AMD EPYC).", "Together these used 72 vCPU-minutes."]}}